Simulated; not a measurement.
{"formula": "AgAuZn", "space_group": "Cm", "property": "plasma frequency and Fermi velocity", "method": {"name": "r²SCAN", "program": "The DFT code and BoltzTraP2 26.3.1", "known_error": "In our tests on 28 metals, its plasma frequencies missed the measured ones by 13% in the median and were mostly too high, most of all in the magnets Fe and FeSn, at 1.7 and 2.6 times the measured."}, "notes": ["BoltzTraP2 interpolated the bands from 1700 irreducible k-points. The sums over the Fermi surface are at 300 K, without spin–orbit coupling. The plasma frequency is Drude's, unscreened. All electrons are taken to have one mean free path λ, which isn't calculated. Correlations that make electrons heavier are left out."], "caution": "The crystal's structure or ground state is in some doubt; see the notes after the results.", "values": {"plasma_frequency_eV": 8.47, "rms_fermi_velocity_1e5_m_per_s": 12.8, "resistivity_times_mean_free_path_1e-16_ohm_m2": 9.0, "lowest_plasma_frequency_eV": 8.01, "highest_plasma_frequency_eV": 8.82, "resistivity_times_mean_free_path_along_best_axis_1e-16_ohm_m2": 8.34, "resistivity_times_mean_free_path_along_worst_axis_1e-16_ohm_m2": 9.92}, "structure": {"cell": {"a": 8.583, "b": 4.121, "c": 5.648, "beta": 102.58}, "sites": [["Ag", "2a", 0, 0, 0], ["Ag", "2a", 0.3291, 0, 0.1779], ["Au", "2a", 0.3349, 0, 0.683], ["Au", "2a", 0.6605, 0, 0.3599], ["Zn", "2a", 0.6666, 0, 0.8493], ["Zn", "2a", 0.9958, 0, 0.5034]], "relaxed_in": "r²SCAN", "starting_structure": "a calculated one from the Alexandria database"}, "ground_state": {"method": "r²SCAN", "program": "dft", "energy_above_hull_meV_per_atom": 47, "magnetic_order": "none"}, "notes_on_the_results": {"notes": ["The plasma frequency is 8.82 eV at 2° from a, 8.54 along b and 8.01 at 2° from the normal to the ab plane, with a root mean square of 8.47. On their own k-mesh, these sums have 0.27 states per eV and atom at the Fermi level.", "The resistivity times λ is 8.34 × 10⁻¹⁶ Ω m² at 3° from a, 8.89 along b and 9.92 at 3° from the normal to the ab plane, with a harmonic mean of 9.00.", "The remaining notes are on the crystal's structure and ground state.", "The crystal lies 47 meV per atom above another structure of this formula, one built by analogy with a form of CeAuZn, in space group P6_3/mmc."]}, "run_times": {"this_property": ["r²SCAN single point with band energies (6 atoms, 480 k-points, bands at 224 k-points): 23 s on 4 vCPUs (AMD EPYC).", "r²SCAN single point with band energies, 5 runs (6 atoms, 480 k-points): from 11 s to 18 s (both of those: bands at 320 k-points) on 16 vCPUs (AMD EPYC), summing to 72 s.", "BoltzTraP2, band interpolation and Boltzmann transport, 3 runs (6 atoms, 4 bands): from 7 s (224 irreducible k-points) to 16 s (1,700 irreducible k-points) on 4 vCPUs (AMD EPYC), summing to 32 s.", "Together these used 23 vCPU-minutes."]}}